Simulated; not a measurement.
{"formula": "Ba4InSbO8", "space_group": "Cmmm", "property": "infrared spectrum", "method": {"name": "r²SCAN, from the harmonic vibrations at Γ and the Born charges", "program": "dft", "known_error": "In our tests of r²SCAN on 200 measured infrared and Raman lines of 41 crystals, half of the frequencies were within 1.6% and nine in ten within 7%, soft ones worst, but no intensity was compared with a measurement."}, "notes": ["By symmetry, the optical modes are 6Ag + 5B1g + 2B2g + 5B3g, seen in Raman spectra alone; 7B1u + 6B2u + 7B3u, seen in infrared spectra alone; and Au, seen in neither.", "Only a few kinds of bond are examined in naming a mode's motion, so it may also stretch others.", "The lines are at their harmonic, transverse frequencies. Stability away from Γ wasn't calculated. Intensities are areas, averaged over directions and for a mole of the formula as it's written. A relative one has the largest as 100, and is null where symmetry forbids the line. Brackets give the direction of the field that is absorbed. Only the main shares of the kinetic energy are given.", "The values leave out spin–orbit coupling.", "The remaining notes are on the crystal's structure and ground state.", "The gap in r²SCAN is typically 20 to 30% too narrow, by our tests."], "structure": {"cell": {"a": 5.903, "b": 13.291, "c": 5.919}, "sites": [["Ba", "4i", 0, 0.3538, 0], ["Ba", "4j", 0, 0.1457, 0.5], ["In", "2a", 0, 0, 0], ["Sb", "2c", 0.5, 0, 0.5], ["O", "4i", 0, 0.1598, 0], ["O", "4j", 0, 0.348, 0.5], ["O", "8o", 0.2608, 0, 0.2641]], "relaxed_in": "r²SCAN", "starting_structure": "a calculated one from the Materials Project"}, "values": {"infrared_active_lines": 20, "strongest_line_cm-1": 353, "its_intensity_km_per_mol": 1546, "total_intensity_km_per_mol": 9816, "highest_polar_longitudinal_frequency_cm-1": 678, "lines": [{"frequency_cm-1": 65, "symmetry": "B3g", "relative_intensity": null, "raman_active": true, "kinetic_energy": "Ba 68%, O 32%"}, {"frequency_cm-1": 81, "symmetry": "B1g", "relative_intensity": null, "raman_active": true, "kinetic_energy": "Ba 85%, O 15%"}, {"frequency_cm-1": 84, "symmetry": "B3u (∥ a)", "relative_intensity": 5, "raman_active": false, "kinetic_energy": "Ba 91%"}, {"frequency_cm-1": 91, "symmetry": "B1u (∥ c)", "relative_intensity": 17, "raman_active": false, "kinetic_energy": "Ba 77%, O 16%"}, {"frequency_cm-1": 93, "symmetry": "B3g", "relative_intensity": null, "raman_active": true, "kinetic_energy": "Ba 91%"}, {"frequency_cm-1": 95, "symmetry": "B1g", "relative_intensity": null, "raman_active": true, "kinetic_energy": "Ba 86%"}, {"frequency_cm-1": 103, "symmetry": "B2u (∥ b)", "relative_intensity": 0, "raman_active": false, "kinetic_energy": "Ba 95%"}, {"frequency_cm-1": 118, "symmetry": "B3u (∥ a)", "relative_intensity": 32, "raman_active": false, "kinetic_energy": "Ba 40%, In 25%, O 24%"}, {"frequency_cm-1": 121, "symmetry": "B3g", "relative_intensity": null, "raman_active": true, "kinetic_energy": "O 60%, Ba 40%"}, {"frequency_cm-1": 122, "symmetry": "B1u (∥ c)", "relative_intensity": 20, "raman_active": false, "kinetic_energy": "Ba 51%, In 24%, O 16%"}, {"frequency_cm-1": 126, "symmetry": "Ag", "relative_intensity": null, "raman_active": true, "kinetic_energy": "Ba 100%"}, {"frequency_cm-1": 143, "symmetry": "B2g", "relative_intensity": null, "raman_active": true, "kinetic_energy": "O 100%"}, {"frequency_cm-1": 154, "symmetry": "B2u (∥ b)", "relative_intensity": 35, "raman_active": false, "kinetic_energy": "Ba 39%, Sb 26%, O 22%"}, {"frequency_cm-1": 154, "symmetry": "Ag", "relative_intensity": null, "raman_active": true, "kinetic_energy": "Ba 100%"}, {"frequency_cm-1": 164, "symmetry": "B1g", "relative_intensity": null, "raman_active": true, "kinetic_energy": "O 74%, Ba 26%"}, {"frequency_cm-1": 186, "symmetry": "B3u (∥ a)", "relative_intensity": 0, "raman_active": false, "kinetic_energy": "O 64%, Sb 25%"}, {"frequency_cm-1": 192, "symmetry": "B2u (∥ b)", "relative_intensity": 0, "raman_active": false, "kinetic_energy": "In 60%, Sb 26%"}, {"frequency_cm-1": 199, "symmetry": "B1u (∥ c)", "relative_intensity": 2, "raman_active": false, "kinetic_energy": "O 51%, Sb 27%, In 21%"}, {"frequency_cm-1": 206, "symmetry": "B3u (∥ a)", "relative_intensity": 64, "raman_active": false, "kinetic_energy": "O 53%, In 43%"}, {"frequency_cm-1": 208, "symmetry": "B1u (∥ c)", "relative_intensity": 56, "raman_active": false, "kinetic_energy": "O 59%, In 34%"}, {"frequency_cm-1": 212, "symmetry": "B3g", "relative_intensity": null, "raman_active": true, "kinetic_energy": "O 99%"}, {"frequency_cm-1": 220, "symmetry": "B1g", "relative_intensity": null, "raman_active": true, "kinetic_energy": "O 97%"}, {"frequency_cm-1": 257, "symmetry": "B3u (∥ a)", "relative_intensity": 19, "raman_active": false, "kinetic_energy": "O 96%"}, {"frequency_cm-1": 260, "symmetry": "B1u (∥ c)", "relative_intensity": 26, "raman_active": false, "kinetic_energy": "O 95%"}, {"frequency_cm-1": 268, "symmetry": "Au", "relative_intensity": null, "raman_active": false, "kinetic_energy": "O 100%"}, {"frequency_cm-1": 339, "symmetry": "B3u (∥ a)", "relative_intensity": 36, "raman_active": false, "kinetic_energy": "O 52%, Sb 41%"}, {"frequency_cm-1": 343, "symmetry": "B1u (∥ c)", "relative_intensity": 31, "raman_active": false, "kinetic_energy": "O 56%, Sb 36%"}, {"frequency_cm-1": 349, "symmetry": "B3g", "relative_intensity": null, "raman_active": true, "kinetic_energy": "O 100%"}, {"frequency_cm-1": 351, "symmetry": "B1g", "relative_intensity": null, "raman_active": true, "kinetic_energy": "O 100%"}, {"frequency_cm-1": 353, "symmetry": "B2u (∥ b)", "relative_intensity": 100, "raman_active": false, "kinetic_energy": "O 69%, Sb 26%"}, {"frequency_cm-1": 378, "symmetry": "Ag", "relative_intensity": null, "raman_active": true, "kinetic_energy": "O 100%"}, {"frequency_cm-1": 449, "symmetry": "Ag", "relative_intensity": null, "raman_active": true, "kinetic_energy": "O 100%", "motion": "stretches In–O"}, {"frequency_cm-1": 485, "symmetry": "B2u (∥ b)", "relative_intensity": 35, "raman_active": false, "kinetic_energy": "O 93%", "motion": "stretches In–O"}, {"frequency_cm-1": 520, "symmetry": "B2u (∥ b)", "relative_intensity": 43, "raman_active": false, "kinetic_energy": "O 93%", "motion": "stretches Sb–O"}, {"frequency_cm-1": 528, "symmetry": "Ag", "relative_intensity": null, "raman_active": true, "kinetic_energy": "O 100%", "motion": "stretches Sb–O"}, {"frequency_cm-1": 531, "symmetry": "B2g", "relative_intensity": null, "raman_active": true, "kinetic_energy": "O 100%", "motion": "stretches Sb–O and In–O"}, {"frequency_cm-1": 622, "symmetry": "B1u (∥ c)", "relative_intensity": 56, "raman_active": false, "kinetic_energy": "O 93%", "motion": "stretches Sb–O and In–O"}, {"frequency_cm-1": 623, "symmetry": "B3u (∥ a)", "relative_intensity": 56, "raman_active": false, "kinetic_energy": "O 93%", "motion": "stretches Sb–O and In–O"}, {"frequency_cm-1": 710, "symmetry": "Ag", "relative_intensity": null, "raman_active": true, "kinetic_energy": "O 100%", "motion": "stretches Sb–O and In–O"}]}, "ground_state": {"method": "r²SCAN", "program": "dft", "energy_above_hull_meV_per_atom": 0, "magnetic_order": "none"}, "notes_on_the_results": {"notes": ["The Born charges, as means over directions and each element's atoms, are 2.68 for Ba, 3.43 for In, 4.60 for Sb and −2.35 for O. A line's dipole needn't follow from the mean Born charges, since their principal values run from −3.13 to −1.83 for O."]}, "run_times": {"this_property": ["r²SCAN DFPT Γ-point phonons, permittivity and Born charges with their ground state (14 atoms, 36 k-points, further k-points of its own for the field's response): 1.8 min on 4 vCPUs (Intel Xeon Platinum 8488C)."]}}